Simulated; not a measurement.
{"formula": "CeSi", "space_group": "Pnma", "property": "relaxed structure and ground state", "method": {"name": "r²SCAN+rVV10", "program": "dft", "in_general": "The crystal is relaxed with density functional theory in a plane-wave PAW code, using r²SCAN+rVV10, with spin. That is r²SCAN, a meta-GGA functional, with the nonlocal rVV10 term for dispersion forces. DFT starts from a learned potential's guess (PET-MAD or PET-OMat) where that lies near the starting structure, and from the starting structure too where the guess goes far. A few collinear magnetic orders are tried wherever a moment survives, and the relaxation keeps the starting symmetry unless such an order lowers it. All this is at 0 K, for perfectly ordered crystals, without zero-point energy, spin–orbit coupling or a Hubbard U."}, "notes": ["r²SCAN leaves the 4f electron of trivalent Ce at the Fermi level, which can make an insulator a metal. A partly filled 4f shell has several states in r²SCAN, and a calculation can end in one that is up to 0.1 eV per atom above the lowest."], "structure": {"cell": {"a": 8.285, "b": 3.93, "c": 5.927}, "sites": [["Ce", "4c", 0.1801, 0.25, 0.1133], ["Si", "4c", 0.0333, 0.25, 0.6172]], "relaxed_in": "r²SCAN+rVV10", "starting_structure": "a measured one from the Crystallography Open Database", "before_relaxation": {"space_group": "Pnma", "cell": {"a": 8.3, "b": 3.955, "c": 5.952}, "sites": [["Ce", "4c", 0.1794, 0.25, 0.113], ["Si", "4c", 0.0336, 0.25, 0.6205]]}}, "values": {"volume_Å3_per_atom": 24.12, "density_g_per_cm3": 5.79, "formation_energy_eV_per_atom": -0.726, "cohesive_energy_eV_per_atom": 5.31, "band_gap_eV": 0.0, "magnetic_order": "antiferromagnetic", "net_spin_moment_μB_per_formula_unit": 0.0, "largest_atomic_spin_moment_μB": 1.03}, "measured": ["Measured at an unlisted temperature: a = 8.300 Å, b = 3.955 Å and c = 5.952 Å (Schobinger-Papamantellos and Buschow, Journal of Magnetism and Magnetic Materials 130, 242, 1994; COD 1528027). The relaxed volume is 1.2% smaller. In the measured cell, the relaxed fractional coordinates put every atom within 0.02 Å of its measured place."], "notes_on_the_results": {"notes": ["Relaxed CeSi: space group Pnma, 8 atoms in the primitive cell, 24.12 Å³ per atom, 5.79 g/cm³", "Neighbours: Ce has 7 Si at 3.08 to 3.23 Å and 8 Ce (4 at 3.74, 2 at 3.82 and 2 at 3.93 Å). Si has 2 Si at 2.47 Å (105° apart) and 7 Ce at 3.08 to 3.23 Å.", "Formation energy: −0.726 eV per atom, from fcc Ce (space group Fm-3m) and Si (space group Fd-3m).", "Cohesive energy: 5.31 eV per atom, from free atoms. The elements' own are Ce 4.35, Si 4.82. The calculated values leave out spin–orbit coupling, which lowers the cohesive energy of this crystal by 0.01 eV per atom, to 5.30. That estimate has only the changes in the elements' own cohesive energies.", "Magnetism: undecided, since the lowest states are too close to rank with confidence. One has a net moment of 1.4 μB per formula unit, and the results here are for another, which is antiferromagnetic, with no net moment. Spins are opposed in half of the Ce–Ce pairs at 3.74 Å and in none at 3.82 Å. The moments within atomic spheres, whose radii are about 0.4 of each atom's shortest bond and so grow with it, are Ce ±1.03 μB.", "This is the lowest state found from 15 collinear starts. On the structure relaxed from parallel spins, rougher runs with fewer k-points give the states these energies in meV per Ce, by the share of Ce–Ce pairs that are opposed: this order (half at 3.75 Å, none at 3.80 Å and half at 4.42 Å), −0.1; parallel, 0; half at 3.75 Å, 1/4 at 3.80 Å and 1/4 at 4.42 Å, +2.3; half at 3.75 Å, half at 3.80 Å and none at 4.42 Å, +9.3; all at 3.75 Å, none at 3.80 Å and all at 4.42 Å, +16.3. With each relaxed and with the full k-points, this state lies 2.9 meV per Ce below parallel spins. The list leaves out further states, from +9.9 up.", "This order strains the crystal by up to 0.9% and shifts atoms by up to 0.02 Å, which is averaged out in the structure above.", "Band gap (r²SCAN+rVV10): none, so it is a metal. The density of states at the Fermi level, averaged over about 0.1 eV, is 1.09 per eV per atom."]}, "run_times": {"this_calculation": ["r²SCAN+rVV10 single point, 9 runs (8 atoms): from 17 s (168 k-points, light settings) to 3.0 min (180 k-points, spin-polarised, light settings) on 4 vCPUs, summing to 12 min.", "r²SCAN+rVV10 single point, 16 runs (spin-polarised): from 34 s (16 atoms, 96 k-points, light settings) to 28 min (32 atoms, 56 k-points, light settings) on 16 vCPUs, summing to 65 min.", "r²SCAN+rVV10 relaxation (8 atoms, 210 k-points, spin-polarised, 6 steps): 2.3 min on 16 vCPUs (Intel Xeon).", "r²SCAN+rVV10 relaxation (16 atoms, 120 k-points, spin-polarised, 5 steps): 20 min on 32 vCPUs (Intel Xeon).", "r²SCAN+rVV10 single point, with its SCF unconverged (32 atoms, 56 k-points, spin-polarised, light settings): 6.2 min on 16 vCPUs (Intel Xeon).", "r²SCAN+rVV10 relaxation, with its SCF unconverged (16 atoms, 120 k-points, spin-polarised): 3.3 min on 16 vCPUs (Intel Xeon).", "r²SCAN+rVV10 single point with band energies (16 atoms, 216 k-points, bands at 186 k-points, spin-polarised): 12 min on 16 vCPUs (AMD EPYC).", "Together these used 35 vCPU-hours."]}}